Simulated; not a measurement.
{"formula": "CoPd2F9", "space_group": "C2", "property": "orbital make-up of the electronic states", "method": {"name": "r²SCAN+U (U = 2.3 eV on Co), with Löwdin's projections of the states", "program": "our DFT code", "known_error": "In our tests on eleven compounds of Cr to Ni, VASP's U, which acts on other orbitals than our DFT code's, gave the d states 1 to 9 points more of the valence edge, in one made the lowest empty state another band's, and moved the d states' centre up by up to 0.4 eV and the anion's p down by up to 0.6 in the five where those were compared, while another choice of orbitals often changes a share by 10 to 60% of itself."}, "notes": ["Our DFT code projects the states on free atoms' orbitals, made orthogonal by Löwdin's method, and our own script averages over energy, so counts and shares are approximate.", "A shell's centre is the mean energy of the middle 80% of its filled states, over all its element's atoms, and its marks are the means around their 10% and 90% points. Its count includes its share of the bonds, so a formally empty shell has one too.", "What a shell has below the lowest energy that is counted, as in the 2s bands of N, O and F, is left out, so its count can be short.", "Energies are from the valence-band top, and states are counted down to −12 eV. A shell may have gaps between its marks, so its centre is a mean and needn't be a level. Weight in a distant band can pull a mark far out, and the centre too.", "The U lowers the filled states of the shell that it acts on and raises the empty ones, so these figures depend on its size.", "The shares of the highest filled and the lowest empty state are means over any states that are degenerate with them. Those within 0.3 eV can differ, since a flatter band nearby can outweigh that state.", "The rest of the states lies in shells that aren't named, such as most elements' outer s, or in no orbital, as between the atoms. Most metals' empty p shells aren't projected on, so their neighbours' counts and shares take in part of that weight.", "The remaining notes are on the crystal's structure and ground state.", "r²SCAN+U can choose the wrong magnetic order, or give one to a crystal that really has none.", "With a U, an order of the d orbitals can distort a crystal far more than it really does."], "caution": "The crystal's structure or ground state is in some doubt; see the notes after the results.", "values": {"filled_shells": {"Co 3d": {"electrons_per_atom": 7.0, "centre_eV": -3.06, "lower_mark_eV": -6.1, "upper_mark_eV": -0.8}, "Pd 4d": {"electrons_per_atom": 7.7, "centre_eV": -3.98, "lower_mark_eV": -7.2, "upper_mark_eV": -1.4}, "F 2p": {"electrons_per_atom": 5.6, "centre_eV": -4.33, "lower_mark_eV": -6.8, "upper_mark_eV": -2.0}}, "shares_within_0.3_eV_of_the_valence_band_top_percent": {"Pd 4d": 48, "F 2p": 38, "Co 3d": 9, "the rest": 5}, "shares_within_0.3_eV_of_the_conduction_band_bottom_percent": {"Pd 4d": 51, "F 2p": 38, "Co 3d": 6, "the rest": 5}, "shares_of_the_highest_filled_state_percent": {"Pd 4d": 53, "F 2p": 41, "Co 3d": 1, "the rest": 5}, "shares_of_the_lowest_empty_state_percent": {"Pd 4d": 55, "F 2p": 37, "Co 3d": 2, "the rest": 6}, "other_spins_edge_below_the_valence_band_top_eV": 1.12, "other_spins_edge_above_the_conduction_band_bottom_eV": 0.32, "top_and_bottom_have_opposite_spins": false}, "structure": {"cell": {"a": 8.57, "b": 4.865, "c": 7.201, "beta": 90.03}, "sites": [["Co", "2a", 0, 0, 0], ["Pd", "4c", 0.1722, 0.5047, 0.3358], ["F", "2b", 0, 0.6448, 0.5], ["F", "4c", 0.0253, 0.3266, 0.1736], ["F", "4c", 0.1543, 0.8574, 0.8208], ["F", "4c", 0.1619, 0.823, 0.1774], ["F", "4c", 0.171, 0.1743, 0.4986]], "relaxed_in": "r²SCAN+U (U = 2.3 eV on Co)", "starting_structure": "a calculated one, made by putting other elements into a structure from the Materials Project or the Crystallography Open Database and relaxing it with the learned potential PET-OMat"}, "ground_state": {"method": "r²SCAN+U", "program": "our DFT code", "energy_above_hull_meV_per_atom": 67, "magnetic_order": "ferrimagnetic"}, "repeats": [{"of": "the analysis of the shells", "report": ["Our own script projected VASP's r²SCAN+U states of our DFT code's structure on free atoms' orbitals, made orthogonal by Löwdin's method, so counts and shares are approximate.", "VASP can't search for the lowest filling of the d orbitals, so it was started from the one that our DFT code found, and kept that.", "Filled states per atom, of the shells that this analysis covers, with their centre, and in brackets their mean energies around the 10% and the 90% mark: Co 3d, 7.0 electrons at −2.92 eV (−6.02 to −0.58); Pd 4d, 7.7 electrons at −3.92 eV (−7.19 to −1.37); F 2p, 5.6 electrons at −4.33 eV (−6.78 to −2.04).", "Energies are from the valence-band top, and states are counted down to −12 eV. A shell may have gaps between its marks, and a little weight in a distant band can pull either one far out.", "VASP's U acts on other orbitals than our DFT code's. In our tests on eleven crystals it gave the metal's d states 1 to 9 percentage points more of the valence edge, and in one the lowest empty state was another band's. It put the d states' centre up to 0.4 eV higher in the five where that was compared, and in two of those the anion's p centre 0.3 to 0.6 eV lower."]}, {"of": "the analysis of the band edges", "report": ["Our own script projected VASP's r²SCAN+U states of our DFT code's structure on free atoms' orbitals, made orthogonal by Löwdin's method, so counts and shares are approximate.", "VASP can't search for the lowest filling of the d orbitals, so it was started from the one that our DFT code found, and kept that.", "States within 0.3 eV of the valence-band top: 43% Pd 4d, 34% F 2p, 18% Co 3d and 5% in other orbitals. The highest filled state itself is 53% Pd 4d, 41% F 2p, 1% Co 3d and 5% in other orbitals.", "States within 0.3 eV of the conduction-band bottom: 50% Pd 4d, 38% F 2p, 7% Co 3d and 5% in other orbitals. The lowest empty state itself is 56% Pd 4d, 36% F 2p, 2% Co 3d and 6% in other orbitals.", "The analysis covers only Co 3d, Pd 4d and F 2p, so any other shell, such as the s of Co and Pd, counts among the other orbitals, however large its part.", "The other spin's edge lies 1.12 eV below the top and 0.36 eV above the bottom. The top and the bottom have the same spin.", "VASP's U acts on other orbitals than our DFT code's. In our tests on eleven crystals it gave the metal's d states 1 to 9 percentage points more of the valence edge, and in one the lowest empty state was another band's. It put the d states' centre up to 0.4 eV higher in the five where that was compared, and in two of those the anion's p centre 0.3 to 0.6 eV lower."]}], "notes_on_the_results": {"notes": ["The remaining notes are on the crystal's structure and ground state.", "The crystal's relaxation began in space group P321 with 12 atoms in the primitive cell, and didn't keep that symmetry.", "The gap depends on the magnetic order: on the k-points of the final runs in r²SCAN+U, an order with opposed spins at +5.0 meV per Co has a gap about 0.4 eV wider than the given order's.", "The electrons with a U may settle in several states, and this is the lowest that a search found in this cell.", "The crystal has moments on Pd, which has no U, and in our tests on such compounds so narrow a gap in r²SCAN+U was typically a seventh of HSE06's."]}, "run_times": {"this_property": ["Our DFT code, r²SCAN+U single point with density of states (12 atoms, 196 k-points, 1,352-point k-mesh for the density of states, spin-polarised): 1.7 min on 16 vCPUs (AMD EPYC)."]}}